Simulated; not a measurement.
{"formula": "CaNi2Al9", "space_group": "I4_1/amd", "property": "Bader charges", "method": {"name": "r²SCAN, with Bader's analysis of the density", "program": "our DFT code", "known_error": "In our tests on over 100 crystals, our DFT code's and VASP's mean charges of an element differed by 0.01 e in the median, and by about 0.3 e at most, in perchlorates, where our DFT code's match a calculation with all the electrons."}, "notes": ["Sites are numbered by element in the order of the structure's list, and are given only where an element's atoms differ by 0.05 e or more.", "A Bader charge is not an oxidation state: in a salt it's usually smaller, and in an alloy it also counts how the atoms share the space.", "Our own script averages the atoms' charges, and gives any maximum of the density on a bond between two like atoms of a non-metal or metalloid to those atoms.", "Electrons between the atoms, as in an electride, count as an atom's unless the density has a maximum there."], "structure": {"origin_choice": 2, "cell": {"a": 10.607, "c": 6.811}, "sites": [["Ca", "4a", 0, 0.75, 0.125], ["Ni", "8d", 0, 0, 0.5], ["Al", "4b", 0, 0.25, 0.375], ["Al", "32i", 0.1223, 0.053, 0.1878]], "relaxed_in": "r²SCAN", "starting_structure": "a calculated one from the Alexandria database"}, "values": {"mean_charges_e": {"Ca": 1.35, "Ni": -2.84, "Al": 0.48}, "charges_of_unlike_sites_e": {"Al1": 0.75, "Al2": 0.45}, "mean_basin_volumes_Å3": {"Ca": 14.2, "Ni": 24.2, "Al": 14.3}}, "ground_state": {"method": "r²SCAN", "program": "our DFT code", "energy_above_hull_meV_per_atom": 33, "magnetic_order": "none"}, "notes_on_the_results": {"notes": ["The remaining notes are on the crystal's structure and ground state.", "Another structure of this formula, one built by analogy with a form of CaCo₂Al₉, in space group P6/mmm, lies 24 meV per atom below the crystal."]}, "run_times": {"this_property": ["Our DFT code, r²SCAN single point with Bader charges (24 atoms, 256 k-points): 31 s on 16 vCPUs (AMD EPYC)."]}}